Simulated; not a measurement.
{"formula": "MnAl", "space_group": "P4/mmm", "property": "phonon spectrum", "method": {"name": "harmonic phonons by finite displacements in r²SCAN", "program": "The DFT code for the forces and phonopy 4.13 for the interpolation, with our own scripts for the force constants and sums", "known_error": "In our tests on crystals that r²SCAN makes magnetic metals, the highest optical frequency at Γ, without any longitudinal shift, was typically 4% from the measured one and at worst 19% (12 crystals), but it gave a stable ferromagnet (hcp Co) a large imaginary mode in two programs."}, "notes": ["The force constants are from frozen waves at 10 distinct wavevectors, on a superlattice that is at least 10 Å across.", "The electrons are smeared by 0.15 eV, which weakens any anomaly that comes from the Fermi surface.", "The sums over the modes are given whether or not the crystal survives to each temperature, and leave out anharmonicity, thermal expansion, the electrons' part and the spins' part.", "The k-points can move a metal's low modes far: in our tests a denser mesh raised one by half in one metal, and made a large imaginary one real in another.", "An instability that the Fermi surface causes between the calculated wavevectors could be missed, as could a weak one to a uniform strain.", "The Debye temperature is that of a Debye spectrum with the same mean frequency, and can lie far from the usual one, which rests on the sound waves.", "The dispersion's lines are in the reciprocal axes of the conventional cell, and run from Γ up to the wave that doubles the primitive cell. A point with * is interpolated, which is least sure for the lowest branches, and can make a real mode imaginary.", "The remaining notes are on the crystal's structure and ground state.", "r²SCAN can give a metal moments that are too large, or that the real one lacks, and can choose the wrong order.", "r²SCAN's large moments on Mn made several metals' volumes over 5% too large in our tests."], "caution": "The crystal's structure or ground state is in some doubt; see the notes after the results.", "structure": {"cell": {"a": 2.784, "c": 3.584}, "sites": [["Mn", "1a", 0, 0, 0], ["Al", "1d", 0.5, 0.5, 0.5]], "relaxed_in": "r²SCAN", "starting_structure": "a calculated one from the Materials Project"}, "values": {"has_imaginary_modes": false, "highest_frequency_cm-1": 362, "optical_frequencies_at_gamma_cm-1": [285, 285, 319], "frequencies_at_zone_boundary_cm-1": {"R": [154, 155, 183, 243, 324, 362], "X": [164, 213, 236, 238, 287, 334], "Z": [175, 175, 196, 240, 240, 259], "A": [182, 234, 234, 284, 353, 353], "M": [220, 220, 254, 292, 353, 353]}, "dispersion_cm-1": {"(ζ, 0, 0)": {"ζ = 0": [0, 0, 0, 285, 285, 319], "ζ = 1/8*": [59, 78, 101, 279, 290, 316], "ζ = 1/4*": [110, 145, 180, 266, 305, 308], "ζ = 3/8*": [148, 193, 224, 248, 295, 325], "ζ = 1/2": [164, 213, 236, 238, 287, 334]}, "(ζ, ζ, 0)": {"ζ = 0": [0, 0, 0, 285, 285, 319], "ζ = 1/8*": [96, 107, 131, 278, 294, 314], "ζ = 1/4": [171, 186, 207, 292, 300, 317], "ζ = 3/8*": [211, 218, 236, 292, 335, 342], "ζ = 1/2": [220, 220, 254, 292, 353, 353]}, "(0, 0, ζ)": {"ζ = 0": [0, 0, 0, 285, 285, 319], "ζ = 1/8*": [48, 60, 60, 281, 281, 317], "ζ = 1/4*": [103, 113, 113, 270, 270, 307], "ζ = 3/8*": [155, 155, 160, 252, 252, 283], "ζ = 1/2": [175, 175, 196, 240, 240, 259]}}, "density_of_states": {"bin_width_cm-1": 20, "percent_of_modes": [0, 0, 0, 1, 1, 2, 3, 6, 9, 11, 12, 4, 5, 6, 12, 11, 7, 8, 0]}, "mean_frequency_cm-1": 241, "mean_frequency_by_element_cm-1": {"Mn": 198, "Al": 284}, "debye_temperature_of_the_mean_frequency_K": 462, "widest_gap_cm-1": 0, "zero_point_energy_meV_per_atom": 44.8, "vibrational_free_energy_meV_per_atom": {"50 K": 45, "100 K": 43, "200 K": 33, "298 K": 12, "600 K": -91, "1000 K": -286}, "vibrational_entropy_J_per_K_mol_atoms": {"50 K": 0.8, "100 K": 5.0, "200 K": 15.6, "298 K": 24.0, "600 K": 40.3, "1000 K": 52.8}, "isochoric_heat_capacity_J_per_K_mol_atoms": {"50 K": 2.5, "100 K": 10.6, "200 K": 19.3, "298 K": 22.2, "600 K": 24.2, "1000 K": 24.7}, "isochoric_specific_heat_at_298_K_J_per_g_K": 0.541, "mean_on_site_force_constant_N_per_m": {"Mn": 137, "Al": 134}, "rms_displacement_along_one_axis_at_298_K_Å": {"Mn": 0.07, "Al": 0.072}, "rms_displacement_along_one_axis_at_0_K_Å": {"Mn": 0.041, "Al": 0.049}, "rms_displacement_by_axis_at_298_K_Å": {"Mn": {"c": 0.074, "perpendicular to c": 0.068}, "Al": {"c": 0.078, "perpendicular to c": 0.07}}}, "ground_state": {"method": "r²SCAN", "program": "dft", "energy_above_hull_meV_per_atom": 0, "magnetic_order": "antiferromagnetic"}, "notes_on_the_results": {"notes": ["The zone's boundary is listed only where a wave doubles the cell. The softest mode there has 64% of its kinetic energy on Mn and 36% on Al.", "The spectrum has no gap wider than 6 cm⁻¹.", "The forces are those of its calculated antiferromagnetic order at 0 K.", "The remaining notes are on the crystal's structure and ground state.", "The crystal's relaxation began in space group Pm-3m with 2 atoms in the primitive cell, and didn't keep that symmetry.", "Against the structure on which the magnetic orders were first compared, the lowest one's relaxation strains the crystal by up to 16.8%."]}, "run_times": {"this_property": ["r²SCAN single point (4 atoms, 4,608 k-points, spin-polarised): 17 s on 4 vCPUs (AMD EPYC).", "r²SCAN single point, 16 runs (spin-polarised): from 23 s (4 atoms, 4,608 k-points) to 4.3 min (16 atoms, 1,152 k-points) on 16 vCPUs (AMD EPYC), summing to 22 min.", "phonopy, phonon spectrum and thermal properties from given force constants (2 atoms): 2 s on 4 vCPUs (AMD EPYC).", "phonopy, phonon density of states from given force constants (2 atoms): 2 s on 4 vCPUs (AMD EPYC).", "phonopy, phonon dispersion from given force constants (2 atoms): 1 s on 4 vCPUs (AMD EPYC).", "Together these used 6.0 vCPU-hours."]}}